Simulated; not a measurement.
{"material": "amorphous Zr₀.₇La₀.₃O₁.₈₅ on GaN", "family": "amorphous insulators on GaN and silicon carbide", "design": {"channel": "GaN", "host": "Zr", "guest": "La", "share": 0.3, "nitrogen": 0}, "what": "band alignment of amorphous Zr₀.₇La₀.₃O₁.₈₅ on GaN(0001)", "method": "The line-up is the mean of 10 stacks in r²SCAN, and the insulator's edges are the median of 6 vibrating cells in dielectric-dependent PBE0. All were quenched with the learned potential PET-MAD. The channel's edges are HSE06's, with spin–orbit coupling. The code is our DFT code, but for the channel's lattice and spin–orbit shift and the permittivity, which are VASP's. The interfaces are abrupt, with no interlayer. A stack has a gap if r²SCAN gives it over 0.3 eV at its one k-point. The others are averaged in, and the barriers are unsound if they are the majority. The optical permittivity is from r²SCAN in VASP.", "check_against_measurements": {"summary": "Barriers for holes were compared with 18 photoemission values from three groups, mostly of simple oxides on GaN. A change of insulator within one group's values was 0.63 eV off, against 1.03 eV for predicting no change, but among the metal oxides alone it was hardly better than predicting no change. Barriers for electrons failed the same check (1.6 eV off, no better than no change), and oxynitrides, the interface's own dipole and the other properties are unchecked.", "properties": {"barrier for holes": {"bar": "missed, with an error in a change of 0.63 eV, where 0.5 was allowed and predicting no change gives 1.03", "least_change_taken_as_resolved": "0.65 eV"}}, "failed": {"barrier for electrons": "an error in a change of 1.63 eV, against a bar of 0.50 and 1.60 for predicting no change"}}, "known_limit": "Against 12 measured cases on GaN and SiC, ten of this method's conduction edges were within about 0.8 eV, as often high as low. MgO's was about 3 eV too low, and that of an oxide of Al and Ti 1.5 eV too high. So a change in the barrier for electrons between insulators was no better than predicting none.", "caveats": ["By our own rule, a cell is partly crystallised if its cations' strongest Bragg peak is over half a perfect crystal's. Glassy ones have 0.15 to 0.4 of it, and some lie between.", "The hybrid's gaps of these glasses can miss those of real films by about 2 eV either way. Silica's is 9.9 eV against a measured 8.9 (Afanas'ev and Stesmans, 2000), and MgO's barriers on GaN are 2.3 eV for holes and 0.1 for electrons, against a measured 1.2 and 2.8 (Supardan and colleagues, 2019)."], "against_photoemission": "This very pair wasn't compared. In the check's ZrO₂ on GaN, the insulator's conduction edge over the channel's valence edge is 0.32 eV below one group's measured value, and the barrier for holes is 0.75 eV above one group's measured value. This design may miss by another amount.", "percent_of_stacks_with_a_gap": 100.0, "channel_gap_ev": 3.154, "values": {"electron_barrier_ev": 1.394, "hole_barrier_ev": 1.181, "insulator_gap_ev": 5.73, "density_g_cm3": 5.411, "optical_permittivity": 4.27}, "standard_errors_of_sampling": {"electron_barrier_ev": 0.102, "hole_barrier_ev": 0.108, "insulator_gap_ev": 0.12, "density_g_cm3": 0.083, "optical_permittivity": 0.081}, "partly_crystallised_but_counted_with_the_rest": {"stacks": "0 of 10", "cells_of_the_glass": "0 of 6"}, "definitions": "The barrier for holes is the channel's valence edge less the insulator's, and that for electrons is the insulator's conduction edge less the channel's. By our own rule, the glass's valence edge passes over one filled level for every 20 anions, which in oxides usually puts it 0.2 to 0.7 eV under the highest, and with nitrogen can put it further. Its conduction edge passes over up to as many empty levels that are spread over fewer than ten atoms.", "run_times": ["r²SCAN and HSE06 on the channel's crystal in our DFT code (4 atoms): 11 s on 16 vCPUs (Intel Xeon).", "melt, quench and vibrations of the glass with PET-MAD, 6 runs (97 atoms): 1,274 to 2,112 s each on 4 vCPUs (AMD EPYC, Intel Xeon).", "r²SCAN relaxation of the glass in our DFT code, 6 runs (97 atoms): 145 to 419 s each on 16 vCPUs (AMD EPYC).", "levels of the glass in our DFT code, once with HSE06 and twice with dielectric-dependent PBE0, 6 runs (97 atoms): 240 to 477 s each on 16 vCPUs (AMD EPYC, Intel Xeon).", "melt and quench of the insulator on the channel with PET-MAD, 10 runs (274 atoms): 848 to 3,714 s each on 16 vCPUs (AMD EPYC).", "r²SCAN relaxation of the stack in our DFT code, 10 runs (364 atoms): 398 to 712 s each on 16 vCPUs (Intel Xeon)."]}